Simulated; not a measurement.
{"formula": "LaY3Al2", "space_group": "Pmc2_1", "property": "optical response and colour of a metal", "method": {"name": "r²SCAN", "program": "dft", "known_error": "In our tests on 21 metals, its reflectance near 633 nm missed the measured one by 4 percentage points in the median, but by 19 to 28 in copper, TiN and AuAl₂, and in an earlier test by 38 in VN."}, "notes": ["The spectrum is that of independent particles, without local fields or spin–orbit coupling. The free electrons' damping isn't calculated, but taken as 0.1 eV. The transitions between bands are smeared by 0.1 eV, and their lifetimes, which would smooth peaks and dips, are left out.", "A reflectance is a flat surface's at normal incidence, and the colour is that of its mirror reflection in daylight. They and ε are means over polarisations. The film is free-standing and has that mean ε, and the sunlight is AM1.5G. The sphere is far smaller than the wavelength, and a value for a range is a mean over photon energy.", "r²SCAN misplaces the f levels of La, so the transitions from or to them are unreliable.", "The lowest plasmon is taken as the first energy at which ε₁ rises through zero with an ε₂ under 2, or under 5 if that zero is sharp. The strongest peak of energy loss can lie far higher. Over 8 eV ε₁ often grazes zero, so the plasmon can be many eV wide, and another zero could have counted. Its energy hasn't been tested against measurement."], "structure": {"cell": {"a": 5.169, "b": 9.753, "c": 6.607}, "sites": [["La", "2a", 0, 0.0437, 0], ["Y", "2a", 0, 0.3261, 0.3565], ["Y", "2b", 0.5, 0.1861, 0.7223], ["Y", "2b", 0.5, 0.4524, 0.0722], ["Al", "2a", 0, 0.3609, 0.8303], ["Al", "2b", 0.5, 0.1482, 0.2527]], "relaxed_in": "r²SCAN", "starting_structure": "a calculated one from the Alexandria database"}, "values": {"unscreened_plasma_energy_of_free_electrons_eV": 1.87, "least_unscreened_plasma_energy_over_polarisations_eV": 1.69, "polarisation_of_plasmon_and_onset": "along b", "lowest_plasmon_eV": 12.39, "interband_onset_eV": null, "reflectance_percent": {"450 nm": 51, "550 nm": 53, "633 nm": 56, "650 nm": 57}, "permittivity_at_633_nm": {"ε1": -3.2, "ε2": 18}, "interband_ε2": {"0.5 eV": 53, "0.75 eV": 51, "1 eV": 38, "1.25 eV": 33, "1.5 eV": 26, "2 eV": 18, "3 eV": 12, "5 eV": 5.1}, "plasmonic_quality_−ε1/ε2_at_633_nm": 0.17, "colour_CIELAB": {"L*": 78, "a*": 1, "b*": 2, "C*": 3}, "sunlight_absorbed_by_an_opaque_piece_percent": 42, "daylight_through_a_10_nm_film_percent": 27, "width_of_hyperbolic_range_eV": 0.0, "absorption_of_a_small_sphere_in_water_um2_per_um3": {"400 to 700 nm": 18, "700 to 1350 nm": 5.1}, "mean_interband_ε2_from_800_to_2500_nm": 40}, "ground_state": {"method": "r²SCAN", "program": "dft", "energy_above_hull_meV_per_atom": 26, "magnetic_order": "none"}, "notes_on_the_results": {"notes": ["The free electrons' plasma energy is 1.87 eV (1.7 along a, 2.1 along b and 1.8 along c). The plasmon is given for light polarised along b, where the crystal conducts best. That polarisation's ε₁ first rises through zero at 0.59 eV, but with an ε₂ of 49 that is too damped to count as a plasmon. The lowest zero that is sharp, or has little loss, is the plasmon at 12.39 eV.", "For light polarised along b, the ε₂ of the transitions between bands is already over 1 at 0.3 eV, the lowest energy that is looked at, so no onset is given. A clear window, in which it stays under 1 just above the plasmon, is looked for only where the plasmon lies under 5 eV.", "At 633 nm, depending on the polarisation, it reflects 53% along a, 58% along b and 56% along c, a contrast of 6 points by the unrounded values.", "The absorption of a small sphere of it in water has no strong, clear peak between 0.5 and 5 eV, but rises to 95 μm² per μm³ by 5 eV. The sphere's plasmon needs ε₁ near −3.5 and a small ε₂.", "From 0.3 eV, the lowest energy that is looked at, to 0.58 eV, ε₁ is negative for one polarisation and positive for another, and that is the widest of several such stretches. But to count as hyperbolic it has to be larger in size than ε₂ in both, and no such range is 0.05 eV wide. Within that stretch it comes nearest at 0.36 eV, where ε is 12 + 68i along a, −15 + 92i along b and 10 + 84i along c."]}, "run_times": {"this_property": ["r²SCAN single point with independent-particle optics (12 atoms, 180 k-points, 90-point k-mesh for the optics, 197 bands, k·p interpolation between the k-points): 2.2 min on 4 vCPUs (AMD EPYC)."]}}